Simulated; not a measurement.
{"title": "AsH₃(g) → AsH₂* + H*, at two bonded surface atoms (bare Ga and bare As) on In₀.₅Ga₀.₅As(110)", "sort": "dissociative adsorption", "process": "epitaxy on In₀.₅Ga₀.₅As from the vapour, or its doping, pretreatment or contamination", "equation": "AsH₃(g) → AsH₂* + H*", "surface": "In₀.₅Ga₀.₅As(110): unreconstructed, and the face of cleavage rather than the usual one of growth. It is clean. The site is two bonded surface atoms (Ga and As), which are bare. In the equation, * marks a group on the surface.", "molecules": ["arsine"], "series": [{"series": "dissociative adsorption, as the crystal changes (reaction: AsH₃(g) → AsH₂* + H*; face: (110); cover of the other sites: none; site: two bonded surface atoms)", "what_changes": "the crystal", "here": "In₀.₅Ga₀.₅As, at two bonded surface atoms (bare Ga and bare As)"}, {"series": "dissociative adsorption, as the reaction changes (crystal: In₀.₅Ga₀.₅As; face: (110); cover of the other sites: none; at two bonded surface atoms (bare Ga and bare As))", "what_changes": "the reaction", "here": "AsH₃(g) → AsH₂* + H*"}], "method": {"slab": "The slab has 5 atomic layers, and was built at the weighted mean of the r²SCAN+rVV10 lattice constants of GaAs and InAs. Its atoms are in one fixed random arrangement, apart from the site's, and other arrangements would give other values. Its lowest layer is held, as is the underside's ending of H. The top's reconstruction and cover were chosen, and weren't tested against others. For this record DFT relaxed all but the 24 held atoms of the slab's 72 (Ga₁₅In₁₅As₃₀H₁₂), in a periodic cell of 12.44 by 11.73 Å at 90° (1.46 nm²) that is 27.5 Å high.", "dft": "Plane-wave PAW DFT in our DFT code, with a cutoff of 510 eV (around which the plane waves fade out), a 2×2 mesh of k-points shifted from Γ by 0.5 and 0.5 of a step, Gaussian smearing of 0.02 eV and a dipole correction. Each gas is one molecule in a box, at the same cutoff. Structures were converged on r²SCAN+rVV10's own forces, to 0.03 eV/Å unless a doubt says otherwise, by our optimiser, in which a learned potential only chooses the next point. Each energy is then a single point with a search for lower electronic states, magnetic ones included. The values in HSE06-D3(BJ), rev-vdW-DF2, RPBE and ωB97M-V are such single points on r²SCAN+rVV10's structures, and not those methods' own minima or saddles. RPBE has no dispersion term, so can put a state that dispersion binds, as it does a large adsorbed molecule, far too high.", "search": "Paths were searched with the potential PET-MAD (PET-MAD-S 1.6, learned from r²SCAN without spin), with D3(BJ) added. From 2 choices of reacting atoms it relaxed 99 poses with the bonds half made, tried to climb from 16 of them to saddles, and drove the bonds from 10 other starts, and found 11 paths, repeats included. The choices were of these sorts: AsH₂ goes to the Ga atom and H to the As atom; AsH₂ goes to the As atom and H to the Ga atom. 5 of the lowest paths were then tried in DFT. The record gives one that runs downhill from the gas if there is one, and otherwise the lowest, preferring those without side reactions. Each saddle has a negative curvature in DFT, and was followed down on both sides. A lower path, or another reaction altogether, may exist. Any barrier between the gas and the path's start wasn't searched for in DFT.", "zero_point_terms": "They are harmonic, from the vibrations of 10 atoms at and around the reacting bonds, with all the others held. Each is for r²SCAN+rVV10's own states, and needn't suit a method whose value is between others.", "warnings": "The optimiser's points go through the program's interface for dynamics, which can warn of a trajectory's energy whenever the search jumps to an unrelated structure. A real change of electronic state at a given structure shows against its single point, and is then listed as a doubt."}, "known_errors": ["This sort of step missed our check against measurements. Against 3 measured activation energies of hydrides' and HCl's sticking on Si(001) and Ge(001), with zero-point terms added and the lowest of our mechanisms for each, r²SCAN+rVV10 was off by 0.33 eV on average (98% of their mean size), and too low in each. On the same structures the error was 0.26 eV (77%) in HSE06-D3(BJ), 0.21 eV (62%) in rev-vdW-DF2, 0.19 eV (57%) in RPBE. An apparent activation energy of sticking is only a rough measure of the saddle's energy from the gas.", "In 94 random steps of this kind, a second search with two to four times the tries found a path more than 0.1 eV lower, or one with no barrier, in 6, where barriers averaged 1.0 eV. Six slower ones hadn't ended, and neither search can find a mechanism that wasn't among its routes.", "On our structures, mostly of non-metals, VASP's single points repeated 133 of r²SCAN+rVV10's barriers to 0.008 eV on average (1% of their mean size), and 159 reaction energies to 0.012 eV (1%). A finer k-mesh moved such values by under 0.01 eV on average (under 1%), and by 0.17 eV at most.", "Energies are electronic ones, extrapolated to no smearing, with no zero-point, thermal or entropy terms and no spin–orbit coupling. They hold for this slab and coverage, and the slab's size wasn't varied for this case."], "reacting_bonds": {"site_and_mechanism": "AsH₂ goes to the Ga atom and H to the As atom", "bonds_to_form": ["As73–Ga8", "H74–As4"], "bonds_to_break": ["As73–H74"]}, "outcome": "One saddle was found on the path.", "values": [{"quantity": "barrier", "definition": "The energy of the saddle less that of the path's start.", "eV": {"r²SCAN+rVV10": 1.14, "HSE06-D3(BJ)": 1.2, "rev-vdW-DF2": 1.04, "RPBE": 1.1, "ωB97M-V": 1.49}, "agreement": "The slab's 4 methods with dispersion span 0.45 eV, or 39% of r²SCAN+rVV10's value.", "zero_point_term_to_add_eV": {"r²SCAN+rVV10": -0.1}}, {"quantity": "saddle's energy from the gas", "definition": "The energy of the saddle less that of the reactants apart. It's negative where the saddle lies below the gas's level.", "eV": {"r²SCAN+rVV10": 0.53, "HSE06-D3(BJ)": 0.43, "rev-vdW-DF2": 0.57, "RPBE": 1.05, "ωB97M-V": 0.85}, "agreement": "The slab's 4 methods with dispersion agree on the sign, and span 0.42 eV, or 79% of r²SCAN+rVV10's value. RPBE, without dispersion, has the same sign as r²SCAN+rVV10.", "zero_point_term_to_add_eV": {"r²SCAN+rVV10": -0.05}}, {"quantity": "reverse barrier", "definition": "The energy of the saddle less that of the path's end.", "eV": {"r²SCAN+rVV10": 0.76, "HSE06-D3(BJ)": 0.84, "rev-vdW-DF2": 0.72, "RPBE": 0.7, "ωB97M-V": 1.12}, "agreement": "The slab's 4 methods with dispersion span 0.40 eV, or 53% of r²SCAN+rVV10's value.", "zero_point_term_to_add_eV": {"r²SCAN+rVV10": -0.06}}, {"quantity": "adsorption energy", "definition": "The energy of the path's start less that of the reactants apart. It's negative where the gas binds, before it reacts. Only places near the reacting sites were searched.", "eV": {"r²SCAN+rVV10": -0.61, "HSE06-D3(BJ)": -0.77, "rev-vdW-DF2": -0.47, "RPBE": -0.06, "ωB97M-V": -0.64}, "agreement": "The slab's 4 methods with dispersion agree on the sign, and span 0.30 eV, or 49% of r²SCAN+rVV10's value. RPBE, without dispersion, has the same sign as r²SCAN+rVV10.", "zero_point_term_to_add_eV": {"r²SCAN+rVV10": 0.05}}, {"quantity": "reaction energy", "definition": "The energy of the path's end less that of the reactants apart. It's negative where the step releases energy. The product is the minimum in which this path ends, and may not be the lowest.", "eV": {"r²SCAN+rVV10": -0.23, "HSE06-D3(BJ)": -0.41, "rev-vdW-DF2": -0.15, "RPBE": 0.35, "ωB97M-V": -0.27}, "agreement": "The slab's 4 methods with dispersion agree on the sign, and span 0.26 eV, or 113% of r²SCAN+rVV10's value. RPBE, without dispersion, has the opposite sign to r²SCAN+rVV10.", "zero_point_term_to_add_eV": {"r²SCAN+rVV10": 0.01}}, {"quantity": "reaction energy to the lowest product found", "definition": "The same equation's energy, to the lowest product of a separate search over sites and conformers, which a learned potential proposed and DFT relaxed. No path to that product was calculated. This case's series take this value. Its route or site, before it relaxed: AsH₂ goes to the Ga atom and H to the As atom. In it As4 is bonded to H74, Ga8, In7 and In16; Ga8 is bonded to As73, As5, As20 and As4; As73 is bonded to H76, H75 and Ga8; H74 is bonded to As4.", "eV": {"r²SCAN+rVV10": -0.71, "HSE06-D3(BJ)": -0.89, "rev-vdW-DF2": -0.57, "RPBE": -0.11, "ωB97M-V": -0.73}, "agreement": "The slab's 4 methods with dispersion agree on the sign, and span 0.32 eV, or 45% of r²SCAN+rVV10's value. RPBE, without dispersion, has the same sign as r²SCAN+rVV10."}], "rate_constants": {"about": "log₁₀ of rates in s⁻¹ over one saddle at one site, by harmonic transition-state theory. Each takes its method's energies, and r²SCAN+rVV10's quantum vibrations of the atoms that the zero-point terms cover, with those under 50 cm⁻¹ raised to that. The spread is that of the methods with dispersion. It isn't the whole error, since tunnelling, other paths, anharmonic motion and the other atoms' entropy are left out. None is given where a barrier is too low for the theory, or from a molecule that the method binds by under 3kT. They haven't been checked against measurements, and aren't rates of growth or etching.", "tables": [{"of": "From the gas over the saddle. It's for a free site and an ideal gas at 1 Torr, and holds while adsorbed molecules mostly desorb again. None is given where they would mostly fill the site.", "rates": [{"celsius": 400, "log10_per_second": {"r²SCAN+rVV10": -1.2, "HSE06-D3(BJ)": -0.4, "rev-vdW-DF2": -1.4, "RPBE": -5.0, "ωB97M-V": -3.6}, "spread_in_decades": 3.2}, {"celsius": 550, "log10_per_second": {"r²SCAN+rVV10": -0.4, "HSE06-D3(BJ)": 0.3, "rev-vdW-DF2": -0.6, "RPBE": -3.5, "ωB97M-V": -2.3}, "spread_in_decades": 2.6}, {"celsius": 700, "log10_per_second": {"r²SCAN+rVV10": 0.2, "HSE06-D3(BJ)": 0.8, "rev-vdW-DF2": 0.0, "RPBE": -2.4, "ωB97M-V": -1.4}, "spread_in_decades": 2.2}]}, {"of": "From the path's start over the saddle. The molecule can desorb instead, so this doesn't rank gases by how readily they react.", "rates": [{"celsius": 400, "log10_per_second": {"r²SCAN+rVV10": 4.7, "HSE06-D3(BJ)": 4.3, "rev-vdW-DF2": 5.5, "RPBE": null, "ωB97M-V": 2.1}, "spread_in_decades": 3.4}, {"celsius": 550, "log10_per_second": {"r²SCAN+rVV10": 6.1, "HSE06-D3(BJ)": 5.8, "rev-vdW-DF2": 6.8, "RPBE": null, "ωB97M-V": 4.0}, "spread_in_decades": 2.8}, {"celsius": 700, "log10_per_second": {"r²SCAN+rVV10": 7.1, "HSE06-D3(BJ)": 6.9, "rev-vdW-DF2": 7.7, "RPBE": null, "ωB97M-V": 5.3}, "spread_in_decades": 2.4}]}, {"of": "Backwards from the path's end over the saddle.", "rates": [{"celsius": 400, "log10_per_second": {"r²SCAN+rVV10": 7.1, "HSE06-D3(BJ)": 6.5, "rev-vdW-DF2": 7.4, "RPBE": 7.6, "ωB97M-V": 4.4}, "spread_in_decades": 3.0}, {"celsius": 550, "log10_per_second": {"r²SCAN+rVV10": 8.1, "HSE06-D3(BJ)": 7.6, "rev-vdW-DF2": 8.3, "RPBE": 8.5, "ωB97M-V": 5.9}, "spread_in_decades": 2.4}, {"celsius": 700, "log10_per_second": {"r²SCAN+rVV10": 8.8, "HSE06-D3(BJ)": 8.4, "rev-vdW-DF2": 9.0, "RPBE": 9.1, "ωB97M-V": 6.9}, "spread_in_decades": 2.1}]}]}, "states": {"about": "All of these are r²SCAN+rVV10's, unless a key names another method. An atom's number is its place in the cell, and a bonded neighbour is any atom within about 1.3 times the sum of the covalent radii, which at a saddle can be a mere contact. Energies count from the surface before the step, with any arriving gas far away. An imaginary wavenumber is from DFT's curvature along a direction that the optimiser's model gave, so its size is a lower limit. Stiff vibrations are the harmonic ones above 1300 cm⁻¹, of the atoms around the reacting bonds alone. A slab's gap and edges are those of the whole thin slab at its k-points, surface states and underside included, so they aren't the material's own. Those points omit Γ, so they can overstate even the slab's gap, and serve only to compare states. Where a molecule has no bound empty level, its LUMO is a state of its box. The dipole is the whole cell's, and is positive where its positive end is on top.", "in_order": [{"state": "the surface before the step", "is": "a minimum", "bonded_neighbours_Å": {"As4": "Ga8 2.42, In7 2.58, In16 2.65", "Ga8": "As4 2.42, As5 2.43, As20 2.44"}, "bader_charges_e": {"As4": -0.66, "Ga8": 0.66}, "gap_eV": {"r²SCAN+rVV10": 1.71, "HSE06-D3(BJ)": 2.08}, "band_edges_from_the_vacuum_eV": {"r²SCAN+rVV10": {"highest_filled": -5.39, "lowest_empty": -3.68}, "HSE06-D3(BJ)": {"highest_filled": -5.55, "lowest_empty": -3.47}}, "dipole_e_Å": 0.03}, {"state": "the arriving gas", "is": "a molecule of AsH₃", "lengths_Å": {"As73–H74": 1.52}, "stiff_vibrations_per_cm": [2189, 2204, 2204], "bonded_neighbours_Å": {"As73": "H76 1.52, H75 1.52, H74 1.52", "H74": "As73 1.52"}, "bader_charges_e": {"As73": 0.75, "H74": -0.25}, "homo_lumo_gap_eV": {"r²SCAN+rVV10": 6.79, "HSE06-D3(BJ)": 6.85}}, {"state": "the path's start", "is": "a minimum", "energy_eV": -0.61, "lengths_Å": {"As73–Ga8": 5.03, "H74–As4": 6.04, "As73–H74": 1.5}, "stiff_vibrations_per_cm": [2217, 2243, 2263], "bonded_neighbours_Å": {"As4": "Ga8 2.41, In7 2.59, In16 2.65", "Ga8": "As4 2.41, As5 2.42, As20 2.44", "As73": "H74 1.50, H75 1.50, H76 1.51, In9 2.88", "H74": "As73 1.50"}, "bader_charges_e": {"As4": -0.67, "Ga8": 0.65, "As73": 0.72, "H74": -0.21, "sum over the atoms from the gas": 0.1}, "gap_eV": {"r²SCAN+rVV10": 1.71, "HSE06-D3(BJ)": 2.08}, "dipole_e_Å": 0.37, "other_bonds_since_the_reactants": "In9–As73 formed"}, {"state": "the saddle", "is": "a saddle", "energy_eV": 0.53, "lengths_Å": {"As73–Ga8": 2.58, "H74–As4": 1.85, "As73–H74": 2.07}, "angles_deg": {"H74–As73–Ga8": 43, "As73–H74–As4": 162}, "imaginary_wavenumber_per_cm": 626, "stiff_vibrations_per_cm": [2158, 2179], "bonded_neighbours_Å": {"As4": "H74 1.85, In7 2.59, In16 2.68, Ga8 2.69", "Ga8": "H74 1.77, As5 2.42, As20 2.44, As73 2.58, As4 2.69", "As73": "H75 1.52, H76 1.52, Ga8 2.58", "H74": "Ga8 1.77, As4 1.85"}, "bader_charges_e": {"As4": -0.53, "Ga8": 0.73, "As73": 0.35, "H74": -0.15, "sum over the atoms from the gas": -0.26}, "gap_eV": {"r²SCAN+rVV10": 1.73, "HSE06-D3(BJ)": 2.1}, "dipole_e_Å": 0.07}, {"state": "the path's end", "is": "a minimum", "energy_eV": -0.23, "lengths_Å": {"As73–Ga8": 2.43, "H74–As4": 1.55, "As73–H74": 3.77}, "stiff_vibrations_per_cm": [1960, 2155, 2170], "bonded_neighbours_Å": {"As4": "H74 1.55, In7 2.60, In16 2.66, Ga8 2.97", "Ga8": "As5 2.43, As73 2.43, As20 2.48, As4 2.97", "As73": "H75 1.52, H76 1.52, Ga8 2.43", "H74": "As4 1.55"}, "bader_charges_e": {"As4": -0.23, "Ga8": 0.71, "As73": 0.28, "H74": -0.3, "sum over the atoms from the gas": -0.5}, "gap_eV": {"r²SCAN+rVV10": 1.78, "HSE06-D3(BJ)": 2.16}, "dipole_e_Å": 0.01, "other_bonds_since_the_reactants": "As4–Ga8 parted"}]}, "structures": {"about": "Positions in Å of the reacting groups and the atoms that hold them, with the vacuum along +z. The slab is periodic in its plane, so two bonded atoms may be printed a cell apart. The minima and saddles are r²SCAN+rVV10's.", "the path's start": "As4 2.25 4.25 16.01; As5 6.07 4.12 15.87; In7 0.04 5.42 15.34; Ga8 4.17 5.46 15.18; In9 8.25 5.49 15.48; In16 2.09 2.88 13.75; As20 4.16 7.41 13.72; As73 8.09 7.10 17.87; H74 6.76 7.42 18.48; H75 8.75 8.43 18.09; H76 8.67 6.39 19.07", "the saddle": "As4 2.23 4.21 16.06; As5 6.09 4.05 15.90; In7 0.03 5.39 15.36; Ga8 4.37 5.69 15.41; In9 8.27 5.35 15.36; In16 2.11 2.93 13.71; As20 4.16 7.39 13.67; As73 4.40 6.99 17.64; H74 3.11 5.73 16.64; H75 3.04 7.66 17.68; H76 4.01 5.89 18.61", "the path's end": "As4 2.20 4.34 15.92; As5 6.05 4.08 15.89; In7 -0.10 5.40 15.34; Ga8 4.63 6.04 15.70; In9 8.24 5.35 15.36; In16 2.05 2.86 13.71; As20 4.21 7.42 13.69; As73 4.47 7.16 17.85; H74 2.74 5.44 14.96; H75 3.09 7.73 17.52; H76 3.87 5.91 18.47"}, "run_times": ["relaxations with the learned potential PET-MAD and D3(BJ) (72 atoms): 28 s on 8 vCPUs (AMD EPYC).", "search for the step's paths with the learned potential PET-MAD and D3(BJ) (76 atoms): 3,008 s on 16 vCPUs (AMD EPYC).", "r²SCAN+rVV10 relaxation in our DFT code, with the learned potential PET-MAD choosing the steps, 7 runs (72 to 76 atoms): 60 to 400 s each on 16 vCPUs (AMD EPYC, Intel Xeon).", "r²SCAN+rVV10 single point in our DFT code, with a search for lower electronic states, 10 runs (72 to 76 atoms): 128 to 652 s each on 16 vCPUs (AMD EPYC, Intel Xeon, Intel Xeon 6975P-C).", "r²SCAN+rVV10 relaxation of a molecule in our DFT code, with the learned potential PET-MAD choosing the steps (4 atoms): 14 s on 8 vCPUs (AMD EPYC).", "r²SCAN+rVV10 single point of a molecule in our DFT code, with a search for lower electronic states (4 atoms): 15 s on 8 vCPUs (AMD EPYC).", "r²SCAN+rVV10 search for saddles and their ends in our DFT code, with the learned potential PET-MAD choosing the steps (76 atoms): 3,801 s on 16 vCPUs (Intel Xeon).", "rev-vdW-DF2 single point of a molecule in our DFT code, with a search for lower electronic states (4 atoms): 11 s on 8 vCPUs (AMD EPYC).", "RPBE single point of a molecule in our DFT code, with a search for lower electronic states (4 atoms): 7 s on 8 vCPUs (AMD EPYC).", "HSE06-D3(BJ) single point of a molecule in our DFT code, with a search for lower electronic states (4 atoms): 12 s on 8 vCPUs (AMD EPYC).", "ωB97M-V single point of a molecule in our DFT code, with a search for lower electronic states (4 atoms): 36 s on 8 vCPUs (AMD EPYC).", "rev-vdW-DF2 single point in our DFT code, with a search for lower electronic states, 2 runs (72 to 76 atoms): 83 to 158 s each on 16 vCPUs (AMD EPYC, Intel Xeon Platinum 8488C).", "RPBE single point in our DFT code, with a search for lower electronic states, 2 runs (72 to 76 atoms): 83 to 125 s each on 16 vCPUs (AMD EPYC, Intel Xeon 6975P-C).", "HSE06-D3(BJ) single point in our DFT code, with a search for lower electronic states, 2 runs (72 to 76 atoms): 24 to 37 s each on one H100.", "ωB97M-V single point in our DFT code, with a search for lower electronic states, 2 runs (72 to 76 atoms): 77 to 83 s each on one H100.", "rev-vdW-DF2 single points on 3 structures in our DFT code, with a search for lower electronic states (76 atoms): 259 s on 16 vCPUs (AMD EPYC).", "RPBE single points on 3 structures in our DFT code, with a search for lower electronic states (76 atoms): 249 s on 16 vCPUs (AMD EPYC).", "HSE06-D3(BJ) single points on 3 structures in our DFT code, with a search for lower electronic states (76 atoms): 76 s on one H100.", "ωB97M-V single points on 3 structures in our DFT code, with a search for lower electronic states (76 atoms): 279 s on one H100.", "r²SCAN+rVV10 force constants by finite differences in our DFT code, 4 runs (72 to 76 atoms): 982 to 1,552 s each on 16 vCPUs (AMD EPYC, AMD EPYC 9755).", "r²SCAN+rVV10 force constants by finite differences in our DFT code (4 atoms): 38 s on 8 vCPUs (AMD EPYC).", "search for the lowest product with the learned potential PET-MAD and D3(BJ) (76 atoms): 137 s on 16 vCPUs (AMD EPYC)."]}